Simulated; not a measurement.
{"formula": "WRu2P", "space_group": "P4/mmm", "property": "orbital make-up of the electronic states", "method": {"name": "r²SCAN, with Löwdin's projections of the states", "program": "our DFT code", "known_error": "In our tests on 61 crystals, our DFT code and VASP agreed within 0.05 eV on a centre and 1 point on a share nine times in ten, but another choice of orbitals often changes a share by 10 to 60% of itself, and typically moves a centre by 0.1 eV, or by 0.3 for an early metal's d and 0.7 for a metal's p."}, "notes": ["Our DFT code projects the states on free atoms' orbitals, made orthogonal by Löwdin's method, and our own script averages over energy, so counts and shares are approximate.", "A shell's centre is the mean energy of the middle 80% of its filled states, over all its element's atoms, and its marks are the means around their 10% and 90% points. Its count includes its share of the bonds, so a formally empty shell has one too.", "Energies are from the Fermi level, and states are counted down to −12 eV, or −17 for W 5d and P 3p. A shell may have gaps between its marks, so its centre is a mean and needn't be a level. Weight in a distant band can pull a mark far out, and the centre too.", "Densities of states are of both spins, and are converged to about 5%, except beside narrow peaks and in dips. Those at the Fermi level are averaged over about 0.1 eV, so beside a steep edge they take in its tail.", "The rest of the states lies in shells that aren't named, such as most elements' outer s, or in no orbital, as between the atoms. Most metals' empty p shells aren't projected on, so their neighbours' counts and shares take in part of that weight.", "These states are calculated without spin–orbit coupling, which would split W 5d."], "values": {"filled_shells": {"W 5d": {"electrons_per_atom": 4.8, "centre_eV": -2.77, "lower_mark_eV": -5.3, "upper_mark_eV": -0.6}, "Ru 4d": {"electrons_per_atom": 7.2, "centre_eV": -3.19, "lower_mark_eV": -6.3, "upper_mark_eV": -1.0}, "P 3p": {"electrons_per_atom": 3.2, "centre_eV": -5.99, "lower_mark_eV": -8.9, "upper_mark_eV": -2.1}}, "states_at_the_fermi_level_per_eV_per_atom": 0.39, "mean_states_per_eV_per_atom_in_ranges_from_the_fermi_level": {"−1.5 to 0 eV": 0.72, "−0.3 to 0 eV": 0.48, "0 to 0.3 eV": 0.36, "0 to 1.5 eV": 0.55}, "shares_at_the_fermi_level_percent": {"Ru 4d": 43, "W 5d": 37, "P 3p": 7, "the rest": 13}, "states_at_the_fermi_level_per_eV_per_atom_of_its_element": {"W 5d": 0.58, "Ru 4d": 0.34, "P 3p": 0.11}}, "structure": {"cell": {"a": 2.82, "c": 6.742}, "sites": [["W", "1a", 0, 0, 0], ["Ru", "2h", 0.5, 0.5, 0.2896], ["P", "1b", 0, 0, 0.5]], "relaxed_in": "r²SCAN", "starting_structure": "a calculated one from the Alexandria database"}, "ground_state": {"method": "r²SCAN", "program": "our DFT code", "energy_above_hull_meV_per_atom": 124, "magnetic_order": "none"}, "notes_on_the_results": {"notes": ["Within 1.5 eV of the Fermi level the density of states, per eV and atom and averaged over about 0.1 eV, is highest (1.10) at +1.45 eV. Within 1.5 eV of the Fermi level it is lowest (0.32) at +0.65 eV."]}, "run_times": {"this_property": ["Our DFT code, r²SCAN single point with density of states (4 atoms, 1,014 k-points, 5,290-point k-mesh for the density of states): 19 s on 4 vCPUs (AMD EPYC)."]}}